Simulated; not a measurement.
{"formula": "HfTi3Zn4", "space_group": "P4/mmm", "property": "magnetic ground state among collinear orders", "method": {"name": "r²SCAN", "program": "dft", "known_error": "On metals with no moment on V to Ni or in an f shell in our tests, it told rightly whether a magnet has a net moment or is an antiferromagnet in 4 of 7, gave moments to 7 of 18 that have no magnetic order, and made weak magnets' moments several times too large. Its competing phases and elements may have used any of our builds. Put on one zero, their energies agreed within 0.13 meV per atom in nine of ten, but about one magnetic run in fifty ended in another state."}, "notes": ["The moments are spins alone, and a site's is that within a sphere whose radius is about 0.4 of its atom's shortest bond.", "A label such as Ti1 counts that element's sites, in the structure's order.", "The values with spin–orbit coupling rest on a further run, with no atom moved and the spins started along c. All the others leave it out."], "caution": "Some of these results are doubtful; see the notes after them.", "values": {"magnetic_order": "antiferromagnetic", "kind_of_order_is_decided_in_this_method": false, "net_moment_μB_per_formula_unit": 0.0, "site_moments_μB": {"Ti1": [0.27, -0.27], "Ti2": [0.16, -0.16]}, "with_spin_orbit": {"sizes_of_spin_moments_μB": {"Ti": {"from": 0.19, "to": 0.29}}}, "without_it_on_the_same_k_points": {"sizes_of_spin_moments_μB": {"Ti": {"from": 0.19, "to": 0.29}}}, "list_of_orders": [{"order": "the ground state's order (spins opposed in half of the Ti1–Ti1 pairs at 3.16 Å and all of the Ti2–Ti2 pairs at 6.51 Å)", "energy_meV_per_magnetic_atom": -1.0}, {"order": "spins opposed in half of the Ti1–Ti1 pairs at 3.16 Å and none of the Ti2–Ti2 pairs at 6.51 Å (0.3 μB on only 1/3 of the Ti)", "energy_meV_per_magnetic_atom": -0.7}, {"order": "no moments", "energy_meV_per_magnetic_atom": 0}]}, "structure": {"cell": {"a": 3.164, "c": 12.632}, "sites": [["Hf", "1a", 0, 0, 0], ["Ti", "1b", 0, 0, 0.5], ["Ti", "2g", 0, 0, 0.2577], ["Zn", "2h", 0.5, 0.5, 0.1385], ["Zn", "2h", 0.5, 0.5, 0.3787]], "relaxed_in": "r²SCAN", "starting_structure": "a calculated one from the Alexandria database"}, "ground_state": {"method": "r²SCAN", "program": "dft", "energy_above_hull_meV_per_atom": 31}, "notes_on_the_results": {"notes": ["By their coarse meshes of k-points, the list's energies can be several meV off.", "The magnetic order is undecided, since the lowest states are too close to rank with confidence. The values are for one of them. Spins are parallel out to 3.06 Å, and opposed in half of the Ti1–Ti1 pairs at 3.16 Å and in half of the Ti2–Ti2 pairs at 3.16 Å. Only some starts reach its moments, and DFT often gives such a metal moments that the real one lacks, so this one's may not be real.", "This is the lowest state found from eight collinear starts. The list's distances and energies, per Ti, are from rougher runs with fewer k-points, on the structure relaxed from parallel spins. With the full k-points, and relaxed only where that promised a gain, this state lies 0.5 meV per Ti below the state without moments. Relaxing this order promised next to no gain, so its structure is the one to which the parallel start relaxed."]}}